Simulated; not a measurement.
{"property": "core-level binding energies and their shifts (XPS)", "surface": "bare Cu(111)", "species": "MoO2Cl2 (dichlorodioxomolybdenum), adsorbed whole. Its Mo is bonded to 2 Cu of the surface; 1 of its Cl is bonded to 2 Cu of the surface; 1 of its O is bonded to 2 Cu of the surface; 1 of its Cl is bonded to 1 Cu of the surface.", "structure_from": "r²SCAN+rVV10 in our DFT code relaxed it, after a search with a learned potential. It's the lowest structure found in which the adsorbate stays whole, but the search also met a lower product of a reaction. In that functional it lies at -1.47 eV from the clean slab and the free adsorbate.", "series": ["Core levels after adsorption of compounds of Mo on bare Cu(111), changing the ligands", "Core levels after adsorption of the compounds MO2Cl2 on bare Cu(111), changing the central atom M", "Core levels after adsorption of MoO2Cl2 on the close-packed faces of bare metals, changing the metal", "Core levels after adsorption of MoO2Cl2 on bare Cu, changing the face", "Core levels after adsorption of MoO2Cl2 on the metals, nitrides and oxides that meet in selective deposition, changing the surface"], "slab": "The slab was cut from the bulk crystal, with 4 atomic layers. The lowest 2 are held at the bulk's places. Here its cell has 64 Cu, Mo, 2 O and 2 Cl in all, on 0.88 nm², which makes 1.14 of the added species per nm².", "definition": "A binding energy is the energy that takes one electron out of that atom's core shell, with the other electrons relaxed and the nuclei held, as in the main line of an X-ray photoelectron spectrum (XPS). It counts from the Fermi level. For a shift from a gas, the clean face's work function is added. A shift is this line less the other, so that a positive one is a higher binding energy. Its initial-state part is the change in the depth of the shell's Kohn–Sham level without a hole, and its final-state part is the rest, which is negative where the hole is better screened. Satellites, multiplets and vibrations are left out.", "method": "Plane-wave PAW DFT in VASP 6.6.1, in r²SCAN, RPBE and PBEsol, all on that one structure, with a cutoff of 450 eV, real-space projectors, Gaussian smearing of 0.15 eV, a shifted 4×4 mesh, and the Coulomb kernel cut off across the vacuum. The PAW files are Cu, Mo_sv, O and Cl_GW. Each energy is the difference of two self-consistent total energies, with and without the hole (ΔSCF). The hole is spherical and has no spin, and the rest of the core is frozen. The runs have no spin. The electron goes to the Fermi level. Our own classical correction, for a charge and its mirror image with the calculated dipole, takes out the repulsion of the hole's periodic images. Charges are Bader's, from critic2, and count the hole's own. They're only a rough guide to a shift, since a hole makes its atom's basin swell, and the border between two atoms of one element moves easily. So a species' gain of Bader electrons overstates what the hole draws from the slab, most of all where its atom is bonded to the surface. A bond here is a distance within about 0.4 Å of the sum of two covalent radii.", "scale": "The calculation gives only differences, so each functional is made to match one measured line of each element, which no shift depends on: Mo 3d5/2 at 227.9 eV from the Fermi level in molybdenum (as given by the X-Ray Data Booklet); Cl 2p3/2 at 207.39 eV in HCl gas (as given by Beach, 1985); O 1s at 539.9 eV in H2O gas (as given by Ozaki et al., 2016); Cu 2p3/2 at 932.7 eV from the Fermi level in copper (as given by the X-Ray Data Booklet).", "known_errors": "Our lab check was on faces of metals, clean and with atoms or small molecules. r²SCAN missed 19 measured shifts of the substrate's own top atoms by 0.07 eV on average, or 20% of their mean size (RPBE by 0.06 eV and PBEsol by 0.06 eV), and by 0.1 at most, and had the right sign in 15 of the 15 of 0.2 eV or more. It missed 34 binding energies by 0.20 eV on average, or 0.05% (RPBE by 0.26 eV and PBEsol by 0.27 eV), and by 0.7 at most. In a change of those from one species or surface to another it missed by 0.29 eV, or 23% of the changes' mean size. That met our own marks. It had no case like this one, with such a species on this sort of substrate, so these values' errors may be larger. A transition metal's own line in a compound is less sure: r²SCAN missed 6 measured shifts of Ti, Cr, Fe and Co between gases by 0.45 eV on average, or 18% (HSE06 by 0.30 eV). The scale of Mo is set in a metallic crystal, and carries over to other materials less well. On such scales r²SCAN's binding energies of gases were off from measurements by -0.1 to +0.1 eV for Sn, -1.2 to -0.3 eV for Ti, -1.1 to -0.3 eV for Cr, +0.3 to +0.4 eV for Fe and +0.2 to +0.9 eV for Co (at most 0.3%), and no other element was tested. A distance between such a line and another element's has that error too, and shifts between like compounds should be surer. On the molecules by which we chose the PAW files, r²SCAN's shifts differed on average from those of all-electron PySCF, whose whole core relaxes, by 0.17 eV for Mo (3%; 4 molecules; 0.04 eV in the final-state part alone), 0.09 eV for Cl (3%; 7 molecules; 0.03 eV in the final-state part alone), 0.03 eV for O (2%; 8 molecules; 0.05 eV in the final-state part alone) and 0.09 eV for Cu (16%; 3 molecules; 0.10 eV in the final-state part alone). In tests on Al, Cu or Ru, a line moved by 0.02 eV on average and 0.07 at most with the holes twice as far apart, at the same coverage (6 holes, in PBEsol); by 0.01 eV on average and 0.02 at most with a finer k-mesh (6 holes, in PBEsol); by 0.04 eV on average and 0.14 at most with a cutoff of 600 eV and exact projectors (6 holes, in r²SCAN). At the top of a tall species the holes' distance moved one by 0.11 eV. No thicker slab of a metal was tested. No shift of a surface species from a free molecule was checked against measurements, and such a one also has the error of the face's vacuum level. The lines are for this coverage, and include the field of the species in the other cells. In three PBEsol tests outside metals, a quarter of the coverage moved a line by 0.14 to 0.37 eV, or 14 to 27% of the species' change to the vacuum level. A line also depends on its structure: bonds 0.02 Å shorter moved one molecule's Hf 4f by 0.22 eV.", "doubts_on_the_structure": ["It counts as whole, but has 1 Mo–Cl bond stretched by over 18%, and so has gone part of the way to a reaction."], "substrate": {"about": "Its own lines are of a hole in a supercell of 64 atoms of the bulk crystal, at the slab's calculated lattice. The scales' crystals have lattices of their own, so even a pure metal's line can differ a little from the one that sets its scale.", "binding_energy_eV": {"Cu 2p3/2": {"r²SCAN": 932.8, "RPBE": 932.81, "PBEsol": 932.81}}, "clean_face's_work_function_eV": {"r²SCAN": 4.85, "RPBE": 4.61, "PBEsol": 4.92}, "work_function_with_the_species_in_r²SCAN_eV": 5.28}, "lines": [{"line": "Mo 3d5/2", "atom": "Mo1", "which_is": "Mo in MoO2Cl2, bonded to 2 O and 2 Cl, and to 2 Cu of the surface", "atoms_like_it_with_itself": 1, "bond_lengths_ang": {"O": [1.68, 1.78], "Cl": [2.33, 2.8], "surface Cu": [2.46, 3.23]}, "height_over_the_clean_face's_outermost_heavy_atom_ang": 2.2, "binding_energy_eV": {"r²SCAN": 229.57, "RPBE": 229.39, "PBEsol": 229.38}, "shifts": [{"from": "free MoO2Cl2's Mo bonded to 2 O and 2 Cl", "eV": {"r²SCAN": -5.19, "RPBE": -5.15, "PBEsol": -4.84}, "initial-state_part_in_r²SCAN_eV": -1.23, "final-state_part_in_r²SCAN_eV": -3.96}], "in_r²SCAN": {"bader_charge_without_and_with_the_hole_e": [1.99, 1.55], "species'_gain_of_bader_electrons_with_the_hole": 1.17, "correction_for_the_hole's_images_already_included_eV": 0.0}}, {"line": "Cl 2p3/2", "atom": "Cl2", "which_is": "Cl in MoO2Cl2, bonded to Mo, and to 2 Cu of the surface", "atoms_like_it_with_itself": 1, "bond_lengths_ang": {"Mo": [2.8], "surface Cu": [2.35, 2.41]}, "height_over_the_clean_face's_outermost_heavy_atom_ang": 2.1, "binding_energy_eV": {"r²SCAN": 198.18, "RPBE": 198.23, "PBEsol": 198.26}, "shifts": [{"from": "free MoO2Cl2's Cl bonded to Mo", "eV": {"r²SCAN": -3.51, "RPBE": -3.58, "PBEsol": -3.39}, "initial-state_part_in_r²SCAN_eV": -0.62, "final-state_part_in_r²SCAN_eV": -2.89}], "in_r²SCAN": {"bader_charge_without_and_with_the_hole_e": [-0.57, -0.04], "species'_gain_of_bader_electrons_with_the_hole": 0.61, "correction_for_the_hole's_images_already_included_eV": -0.01}}, {"line": "O 1s", "atom": "O3", "which_is": "O in MoO2Cl2, bonded to Mo, and to 2 Cu of the surface", "atoms_like_it_with_itself": 1, "bond_lengths_ang": {"Mo": [1.78], "surface Cu": [2.09, 2.23]}, "height_over_the_clean_face's_outermost_heavy_atom_ang": 1.8, "binding_energy_eV": {"r²SCAN": 530.18, "RPBE": 530.21, "PBEsol": 530.41}, "shifts": [{"from": "free MoO2Cl2's O bonded to Mo", "eV": {"r²SCAN": -3.36, "RPBE": -3.43, "PBEsol": -3.14}, "initial-state_part_in_r²SCAN_eV": -0.18, "final-state_part_in_r²SCAN_eV": -3.18}], "in_r²SCAN": {"bader_charge_without_and_with_the_hole_e": [-0.95, -0.69], "species'_gain_of_bader_electrons_with_the_hole": 0.84, "correction_for_the_hole's_images_already_included_eV": 0.0}}, {"line": "Cl 2p3/2", "atom": "Cl4", "which_is": "Cl in MoO2Cl2, bonded to Mo, and to Cu of the surface", "atoms_like_it_with_itself": 1, "bond_lengths_ang": {"Mo": [2.33], "surface Cu": [2.56]}, "height_over_the_clean_face's_outermost_heavy_atom_ang": 2.7, "binding_energy_eV": {"r²SCAN": 198.66, "RPBE": 198.69, "PBEsol": 198.7}, "shifts": [{"from": "free MoO2Cl2's Cl bonded to Mo", "eV": {"r²SCAN": -3.04, "RPBE": -3.12, "PBEsol": -2.95}, "initial-state_part_in_r²SCAN_eV": -0.37, "final-state_part_in_r²SCAN_eV": -2.67}], "in_r²SCAN": {"bader_charge_without_and_with_the_hole_e": [-0.54, -0.01], "species'_gain_of_bader_electrons_with_the_hole": 0.7, "correction_for_the_hole's_images_already_included_eV": -0.02}}, {"line": "O 1s", "atom": "O5", "which_is": "O in MoO2Cl2, bonded to Mo", "atoms_like_it_with_itself": 1, "bond_lengths_ang": {"Mo": [1.68]}, "height_over_the_clean_face's_outermost_heavy_atom_ang": 3.3, "binding_energy_eV": {"r²SCAN": 529.82, "RPBE": 529.86, "PBEsol": 529.99}, "shifts": [{"from": "free MoO2Cl2's O bonded to Mo", "eV": {"r²SCAN": -3.72, "RPBE": -3.78, "PBEsol": -3.55}, "initial-state_part_in_r²SCAN_eV": -0.67, "final-state_part_in_r²SCAN_eV": -3.05}], "in_r²SCAN": {"bader_charge_without_and_with_the_hole_e": [-0.78, -0.58], "species'_gain_of_bader_electrons_with_the_hole": 0.92, "correction_for_the_hole's_images_already_included_eV": -0.01}}, {"line": "Cu 2p3/2", "atom": "Cu6", "which_is": "surface Cu bonded to 9 Cu, and to Cl and Mo of the species", "atoms_like_it_with_itself": 1, "bond_lengths_ang": {"Cu": "2.53 to 2.59", "species Cl": [2.56], "species Mo": [3.23]}, "height_over_the_clean_face's_outermost_heavy_atom_ang": 0.1, "binding_energy_eV": {"r²SCAN": 932.6, "RPBE": 932.59, "PBEsol": 932.59}, "shifts": [{"from": "the substrate's own line", "eV": {"r²SCAN": -0.21, "RPBE": -0.22, "PBEsol": -0.22}, "initial-state_part_in_r²SCAN_eV": -0.3, "final-state_part_in_r²SCAN_eV": 0.09}], "in_r²SCAN": {"bader_charge_without_and_with_the_hole_e": [0.09, 0.59], "correction_for_the_hole's_images_already_included_eV": 0.0}}, {"line": "Cu 2p3/2", "atom": "Cu7", "which_is": "surface Cu bonded to 9 Cu, and to O of the species", "atoms_like_it_with_itself": 2, "bond_lengths_ang": {"Cu": "2.50 to 2.60", "species O": [2.23]}, "height_over_the_clean_face's_outermost_heavy_atom_ang": 0.1, "binding_energy_eV": {"r²SCAN": 932.56, "RPBE": 932.56, "PBEsol": 932.56}, "shifts": [{"from": "the substrate's own line", "eV": {"r²SCAN": -0.24, "RPBE": -0.25, "PBEsol": -0.25}, "initial-state_part_in_r²SCAN_eV": -0.32, "final-state_part_in_r²SCAN_eV": 0.08}], "in_r²SCAN": {"bader_charge_without_and_with_the_hole_e": [0.13, 0.62], "correction_for_the_hole's_images_already_included_eV": 0.0}}, {"line": "Cu 2p3/2", "atom": "Cu8", "which_is": "surface Cu bonded to 9 Cu, and to Mo of the species", "atoms_like_it_with_itself": 1, "bond_lengths_ang": {"Cu": "2.39 to 2.65", "species Mo": [2.46]}, "height_over_the_clean_face's_outermost_heavy_atom_ang": -0.2, "binding_energy_eV": {"r²SCAN": 933.05, "RPBE": 933.04, "PBEsol": 933.04}, "shifts": [{"from": "the substrate's own line", "eV": {"r²SCAN": 0.24, "RPBE": 0.23, "PBEsol": 0.23}, "initial-state_part_in_r²SCAN_eV": 0.36, "final-state_part_in_r²SCAN_eV": -0.12}], "in_r²SCAN": {"bader_charge_without_and_with_the_hole_e": [-0.18, 0.31], "correction_for_the_hole's_images_already_included_eV": 0.0}}, {"line": "Cu 2p3/2", "atom": "Cu9", "which_is": "surface Cu bonded to 9 Cu, and to Cl of the species", "atoms_like_it_with_itself": 2, "bond_lengths_ang": {"Cu": "2.47 to 2.59", "species Cl": [2.41]}, "height_over_the_clean_face's_outermost_heavy_atom_ang": 0.1, "binding_energy_eV": {"r²SCAN": 932.55, "RPBE": 932.55, "PBEsol": 932.55}, "shifts": [{"from": "the substrate's own line", "eV": {"r²SCAN": -0.25, "RPBE": -0.26, "PBEsol": -0.26}, "initial-state_part_in_r²SCAN_eV": -0.38, "final-state_part_in_r²SCAN_eV": 0.13}], "in_r²SCAN": {"bader_charge_without_and_with_the_hole_e": [0.14, 0.64], "range_of_the_like_atoms'_initial-state_shifts_from_this_one_eV": [0.0, 0.06], "correction_for_the_hole's_images_already_included_eV": 0.0}}], "agreement_of_the_functionals": {"shifts_whose_sign_they_agree_on": 9, "shifts_whose_sign_they_disagree_on": 0, "their_mean_span": "0.14 eV, or 7% of the shifts' mean size"}, "clean_face's_top_atoms'_binding_energies_in_r²SCAN_eV": ["Cu bonded to 9 Cu, 0.0 Å deep: 932.48", "Cu bonded to 12 Cu, 2.0 Å deep: 932.77"], "structure": {"about": "In Å, with z along the outward normal. The atoms with lines are numbered, and the rest of the species and the slab's nearest atoms follow.", "cell_ang": [[10.07, 0.0, 0.0], [-5.035, 8.721, 0.0], [0.0, 0.0, 20.0]], "atoms": ["Mo1 0.00 0.00 0.00", "Cl2 2.39 1.45 -0.15", "O3 -1.47 -0.91 -0.43", "Cl4 1.49 -1.74 0.46", "O5 -0.41 1.25 1.04", "Cu6 1.73 -1.75 -2.09", "Cu7 -2.03 0.44 -2.12", "Cu8 0.49 0.51 -2.36", "Cu9 1.77 2.65 -2.14", "Cu -0.80 -1.80 -2.20", "Cu 3.04 0.43 -2.17", "Cu -0.78 1.16 -4.28", "Cu 1.78 1.17 -4.27", "Cu 0.50 -1.04 -4.23", "Cu -0.79 2.61 -2.19", "Cu 3.00 4.79 -2.24", "Cu 0.51 3.31 -4.21", "Cu 0.47 4.79 -2.21", "Cu -4.53 0.42 -2.24", "Cu -3.29 2.61 -2.21", "Cu -3.26 1.15 -4.22", "Cu 3.01 3.33 -4.24", "Cu 0.49 -3.95 -2.22", "Cu 3.01 -3.93 -2.21", "Cu 4.27 -1.76 -2.21", "Cu 4.30 2.63 -2.24", "Cu -2.02 -1.02 -4.23", "Cu 1.76 -3.19 -4.22", "Cu 3.00 -1.01 -4.20", "Cu -3.33 -1.78 -2.23", "Cu 1.76 5.51 -4.25", "Cu -0.76 -3.19 -4.24", "Cu 3.02 -5.38 -4.24"]}, "run_times": ["the ground state of a slab in VASP, in PBEsol and then RPBE and then r²SCAN (69 atoms): 2,553 s on 16 vCPUs (Intel Xeon).", "a core hole of a slab in VASP, in PBEsol and then RPBE and then r²SCAN, 9 runs (69 atoms): 1,640 to 4,606 s each on 16 vCPUs (AMD EPYC, Intel Xeon)."]}